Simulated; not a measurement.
{"formula": "Cd2TeSe", "space_group": "P3m1", "property": "electronic permittivity and Born charges", "method": {"name": "HSE06 perturbation theory, with the ions held, on the structure from r²SCAN+rVV10", "program": "dft", "known_error": "In our tests of HSE06 on 19 crystals without moments, the electronic permittivity was typically 2% from the measured one, and at worst 35% too low."}, "notes": ["The indices and the reflectance, at normal incidence, hold well below the gap and above the vibrations, and the polarisability is by Clausius and Mossotti's relation. A single permittivity is a mean over directions, and the single index and the reflectance follow from the mean electronic permittivity. The principal indices are listed lowest first, and the birefringence is their spread.", "Tensors have x along a and y in the plane of a and b, and a Born tensor is that of the atom at its site's listed position, with a row for each direction of the field. An element's sites are numbered in the structure's order.", "The structure's stability wasn't tested in HSE06.", "The values leave out spin–orbit coupling.", "The remaining notes are on the crystal's structure and ground state.", "Without spin–orbit coupling, a narrow gap in r²SCAN+rVV10 of a compound of Sb, Te, Hg or Tl can be too wide as well as too narrow.", "With spin–orbit coupling a gap in r²SCAN+rVV10 is usually too narrow, so it needn't be nearer the real one than the gap without."], "caution": "Some of these results are doubtful; see the notes after them.", "structure": {"cell": {"a": 4.459, "c": 7.303}, "sites": [["Cd", "1a", 0, 0, 0], ["Cd", "1b", "1/3", "2/3", 0.4678], ["Te", "1a", 0, 0, 0.613], ["Se", "1b", "1/3", "2/3", 0.1059]], "relaxed_in": "r²SCAN+rVV10", "starting_structure": "a calculated one from the Materials Project"}, "values": {"electronic_permittivity": 6.53, "refractive_index": 2.55, "principal_refractive_indices": [2.545, 2.545, 2.573], "birefringence": 0.028, "reflectance_below_the_gap": 0.191, "electronic_polarisability_Å3_per_formula_unit": 19.5, "electronic_permittivity_tensor": [[6.48, 0, 0], [0, 6.48, 0], [0, 0, 6.62]], "born_charges_e": [{"site": "Cd1", "mean": 2.27, "tensor": [[2.23, 0, 0], [0, 2.23, 0], [0, 0, 2.33]]}, {"site": "Cd2", "mean": 2.12, "tensor": [[2.06, 0, 0], [0, 2.06, 0], [0, 0, 2.22]]}, {"site": "Te", "mean": -2.04, "tensor": [[-1.98, 0, 0], [0, -1.98, 0], [0, 0, -2.17]]}, {"site": "Se", "mean": -2.34, "tensor": [[-2.31, 0, 0], [0, -2.31, 0], [0, 0, -2.39]]}]}, "ground_state": {"method": "r²SCAN+rVV10", "program": "dft", "energy_above_hull_meV_per_atom": 21, "magnetic_order": "none"}, "notes_on_the_results": {"notes": ["Where the gap without exact exchange is narrow or closed, as it is here, HSE06's electronic permittivity can be far off.", "The remaining notes are on the crystal's structure and ground state.", "Another structure of this formula, one from the Materials Project in space group P-4m2, lies 6 meV per atom below the crystal."]}, "run_times": {"this_property": ["HSE06 single point (4 atoms, 75 k-points): 13 s on 16 vCPUs (AMD EPYC).", "HSE06 DFPT permittivity and Born charges with their ground state (4 atoms, 75 k-points, 600-point k-mesh for the field's response in a reduced basis, 1,568-point k-mesh for the sum of the electric susceptibility, 18-point k-mesh for the exact exchange in that response): 4.4 min on 32 vCPUs (AMD EPYC).", "Together these used 2.4 vCPU-hours."]}}